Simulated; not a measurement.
{"formula": "CsHgSiTe3", "space_group": "C2/m", "property": "relaxed structure and formation energy", "method": {"name": "r²SCAN+rVV10", "program": "dft"}, "notes": ["A learned potential took the relaxation's first steps, and DFT finished it. No distortion of lower symmetry was looked for, except any that an order of spins or orbitals brings, so the crystal may be unstable against one.", "The values with spin–orbit coupling rest on a further run, with no atom moved. All the others leave it out.", "The hull is built from a list of measured and predicted phases of these elements, in the same method. Most of those were relaxed by a learned potential and then loosely by DFT, which in a few left the potential's cell as it was.", "A label such as Te1 counts that element's sites, in the structure's order.", "Without spin–orbit coupling, a narrow gap in r²SCAN+rVV10 of a compound of Sb, Te, Hg or Tl can be too wide as well as too narrow."], "structure": {"cell": {"a": 13.335, "b": 8.247, "c": 8.334, "beta": 104.23}, "sites": [["Cs", "4i", 0.1573, 0, 0.7388], ["Hg", "4g", 0, 0.2786, 0], ["Si", "4i", 0.4908, 0, 0.6361], ["Te", "4i", 0.3405, 0, 0.1561], ["Te", "8j", 0.1077, 0.2467, 0.3212]], "relaxed_in": "r²SCAN+rVV10", "before_relaxation": {"source": "a calculated one from the Alexandria database", "space_group": "C2/m", "cell": {"a": 13.738, "b": 8.51, "c": 8.501, "beta": 103.32}, "sites": [["Cs", "4i", 0.1604, 0, 0.734], ["Hg", "4g", 0, 0.2937, 0], ["Si", "4i", 0.4904, 0, 0.6349], ["Te", "4i", 0.3462, 0, 0.1589], ["Te", "8j", 0.1033, 0.2506, 0.3183]]}}, "values": {"formation_energy_eV_per_atom": -0.486, "energy_above_hull_meV_per_atom": 45, "cohesive_energy_eV_per_atom": 2.79, "band_gap_eV": 1.08, "gap_is_direct": false, "least_direct_gap_eV": 1.15, "density_g_per_cm3": 5.57, "volume_Å3_per_atom": 37.01, "magnetic_order": "none", "formation_energy_with_spin_orbit_eV_per_atom": -0.486, "band_gap_with_spin_orbit_eV": 1.04, "least_direct_gap_with_spin_orbit_eV": 1.12, "dimensions_of_bonding": 3, "is_polar": false, "nearest_neighbours_Å": {"Si–Si": 2.34, "Si–Te": 2.48, "Hg–Te": 2.72, "Cs–Te": 3.73}, "neighbours": {"Cs": "9 Te at 3.73 to 4.21 Å and 2 Hg at 4.08 Å", "Hg": "4 Te (2 at 2.72 and 2 at 3.30 Å, the nearest two 169° apart) [HgTe₄, with angles of 84, 102, 113 and 169°]", "Si": "1 Si at 2.34 Å and 3 Te (1 at 2.48 and 2 at 2.54 Å) [SiTe₃, with angles of 108 and 111°]", "Te1": "1 Si at 2.48 Å, 2 Hg at 3.30 Å and 3 Cs (1 at 3.73 and 2 at 4.21 Å)", "Te2": "1 Si at 2.54 Å, 1 Hg at 2.72 Å (Si–Te–Hg 84°) and 3 Cs (1 at 3.90, 1 at 3.94 and 1 at 4.00 Å)"}, "shortest_distances_of_other_pairs_Å": {"Hg–Si": 3.52, "Hg–Hg": 3.65}, "lowest_mixture_of_other_formulas": [{"formula": "Cs2Si2Te5", "space_group": "C2/c", "share_of_atoms": 0.562, "formation_energy_eV_per_atom": -0.623, "structure_is_by_analogy": true}, {"formula": "Cs2Hg6Te7", "space_group": "P4_2nm", "share_of_atoms": 0.312, "formation_energy_eV_per_atom": -0.444, "structure_is_by_analogy": true}, {"formula": "HgTe", "space_group": "F-43m", "share_of_atoms": 0.083, "formation_energy_eV_per_atom": -0.161, "structure_is_from": "the Materials Project"}, {"formula": "Si", "share_of_atoms": 0.042}], "energy_above_that_mixture_meV_per_atom": 16}, "notes_on_the_results": {"notes": ["Through its 4 Te, Hg shares edges with 1 Hg and 2 Si. Through its 3 Te, Si shares edges with 2 Hg. That count leaves out Cs.", "The formation energy is relative to bcc Cs, solid Hg, diamond Si and trigonal Te.", "The crystal lies 45 meV per atom above another structure of this formula, one from our own calculations in space group P-1. That structure has a formation energy of −0.532 eV per atom and 36.7 Å³ per atom, and is listed with 12 atoms in its primitive cell. On its own mesh of k-points, that structure's gap is 1.5 eV in r²SCAN+rVV10.", "No moments survive from a start with parallel spins.", "The band gap is indirect, from Γ to a point near k = (0.4, 0, −0.08). At their nearest, the two edges' k-points lie 0.19 Å⁻¹ apart. The least direct gap lies at a point near k = (0.16, 0, −0.04). Here k is in the reciprocal axes of the conventional cell."], "on_the_method": {"known_error": "On compounds with a large volume per atom in our tests, it missed measured formation enthalpies by 0.06 eV per atom and volumes by 1.7% on average. Its competing phases and elements may have used any of our builds. Put on one zero, their energies agreed within 0.13 meV per atom in nine of ten, but about one magnetic run in fifty ended in another state."}}, "run_times": {"relaxation_and_ground_state": ["The learned potential PET-MAD, first guess at the structure, which DFT may not use (12 atoms): 10 s on 4 vCPUs (AMD EPYC).", "r²SCAN+rVV10 single point, 2 runs (12 atoms): 11 s (18 k-points) and 19 s (24 k-points, spin-polarised) on 4 vCPUs (Intel Xeon).", "r²SCAN+rVV10 relaxation, 2 runs (12 atoms): 14 s (100 k-points, 2 steps) and 16 s (24 k-points, 8 steps) on 16 vCPUs (Intel Xeon).", "r²SCAN+rVV10 single point with band energies, 3 runs (12 atoms, 24 k-points): from 12 s (bands at 34 k-points) to 19 s (bands at 31 k-points) on 16 vCPUs (Intel Xeon), summing to 44 s.", "r²SCAN+rVV10+SOC single point with band energies (12 atoms, 18 k-points, bands at 13 k-points): 9 s on 16 vCPUs (AMD EPYC).", "Together these used 25 vCPU-minutes."]}}